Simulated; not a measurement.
{"formula": "Ba3In2MoO9", "space_group": "P-3m1", "property": "orbital make-up of the electronic states", "method": {"name": "r²SCAN, with Löwdin's projections of the states", "program": "our DFT code", "known_error": "In our tests on 61 crystals, our DFT code and VASP agreed within 0.05 eV on a centre and 1 point on a share nine times in ten, but another choice of orbitals often changes a share by 10 to 60% of itself, and typically moves a centre by 0.1 eV, or by 0.3 for an early metal's d and 0.7 for a metal's p."}, "notes": ["Our DFT code projects the states on free atoms' orbitals, made orthogonal by Löwdin's method, and our own script averages over energy, so counts and shares are approximate.", "A shell's centre is the mean energy of the middle 80% of its filled states, over all its element's atoms, and its marks are the means around their 10% and 90% points. Its count includes its share of the bonds, so a formally empty shell has one too.", "What a shell has below the lowest energy that is counted, as in the 2s bands of N, O and F, is left out, so its count can be short.", "Energies are from the valence-band top, and states are counted down to −12 eV, or −17 for Ba 5p and In 5s. A shell may have gaps between its marks, so its centre is a mean and needn't be a level. Weight in a distant band can pull a mark far out, and the centre too.", "The shares of the highest filled and the lowest empty state are means over any states that are degenerate with them. Those within 0.3 eV can differ, since a flatter band nearby can outweigh that state.", "The rest of the states lies in shells that aren't named, such as most elements' outer s, or in no orbital, as between the atoms. Most metals' empty p shells aren't projected on, so their neighbours' counts and shares take in part of that weight.", "The empty d shell of Ba is projected on for the shares, and not for the counts.", "The d shell of Ba is wide enough to take in part of the neighbours' states, so its weight in the filled states can be too high.", "These states are calculated without spin–orbit coupling, which would split Ba 5p and In 5p.", "The remaining notes are on the crystal's structure and ground state.", "The gap in r²SCAN is typically 20 to 30% too narrow, by our tests."], "caution": "The crystal's structure or ground state is in some doubt; see the notes after the results.", "structure": {"cell": {"a": 5.888, "c": 7.204}, "sites": [["Ba", "1a", 0, 0, 0], ["Ba", "2d", "1/3", "2/3", 0.3145], ["In", "2d", "1/3", "2/3", 0.8326], ["Mo", "1b", 0, 0, 0.5], ["O", "3e", 0.5, 0, 0], ["O", "6i", 0.1552, 0.8448, 0.6521]], "relaxed_in": "r²SCAN", "starting_structure": "a calculated one from the Materials Project"}, "values": {"filled_shells": {"Ba 5p": {"electrons_per_atom": 5.9, "centre_eV": -10.93, "lower_mark_eV": -11.2, "upper_mark_eV": -10.1}, "In 5s": {"electrons_per_atom": 0.5, "centre_eV": -5.47, "lower_mark_eV": -6.6, "upper_mark_eV": -2.9}, "In 5p": {"electrons_per_atom": 0.7, "centre_eV": -3.52, "lower_mark_eV": -7.3, "upper_mark_eV": -1.3}, "Mo 4d": {"electrons_per_atom": 3.4, "centre_eV": -4.72, "lower_mark_eV": -6.0, "upper_mark_eV": -3.9}, "O 2p": {"electrons_per_atom": 5.0, "centre_eV": -2.21, "lower_mark_eV": -5.0, "upper_mark_eV": -0.7}}, "shares_within_0.3_eV_of_the_valence_band_top_percent": {"O 2p": 94, "Ba 5d": 2, "In 5p": 1, "the rest": 4}, "shares_within_0.3_eV_of_the_conduction_band_bottom_percent": {"Mo 4d": 59, "O 2p": 29, "Ba 5d": 6, "In 5p": 1, "the rest": 4}, "shares_of_the_highest_filled_state_percent": {"O 2p": 95, "Ba 5d": 1, "the rest": 4}, "shares_of_the_lowest_empty_state_percent": {"Mo 4d": 61, "O 2p": 24, "Ba 5d": 9, "In 5p": 1, "the rest": 5}}, "ground_state": {"method": "r²SCAN", "program": "our DFT code", "energy_above_hull_meV_per_atom": 8, "magnetic_order": "none"}, "notes_on_the_results": {"notes": ["The highest energy at which Ba 5p holds most of the states is −10.61 eV, and the next band begins 3.95 eV above that.", "The remaining notes are on the crystal's structure and ground state.", "The crystal lies 8 meV per atom above another structure of this formula, one built by analogy with a form of Ba₃In₂WO₉, in space group Immm."]}, "run_times": {"this_property": ["Our DFT code, r²SCAN single point with density of states, 2 runs (15 atoms, 100 k-points, 968-point k-mesh for the density of states): 15 to 17 s each on 16 vCPUs (AMD EPYC).", "Of these, the runs added for the analysis of the shells (methods run: r²SCAN) used 4.5 vCPU-minutes.", "Of these, the runs added for the analysis of the band edges (methods run: r²SCAN) used 4.0 vCPU-minutes.", "A calculation may also rest on runs that weren't added for it."]}}